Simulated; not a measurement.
{"series": "Responses to fields and strains: Fluorite oxides with 4 Ce on cation sites, in a cell of 32 formula units, stress-free", "what_changes": "the host", "about": "These values are gathered from the members' own records, and the series may have further members that aren't given here. A pair of members is compared in the methods that have both. The methods disagree on it if two put it in opposite orders, each by more than any stated margin, and it's otherwise too close to tell if one is within that margin. Signs are counted likewise. A percentage is null where the mean size is within the margin. Agreement between methods doesn't show that they're right.", "quantities": [{"quantity": "the polar phase's mean static permittivity", "methods_and_checks": ["DFT, for one domain at 0 K, from structures that the learned potential PET-MAD proposed. Each functional has its own relaxations. Against measurements, the static permittivity of stress-free cells in r²SCAN+rVV10 had errors of −31 to +145% (8 values) in HfO2 and its alloys and −11 to +27% (6 values) in ZrO2 and its alloys."], "members": [{"member": "Hf0.5Zr0.5O2", "r²SCAN+rVV10": 25.5, "r²SCAN": 26.3, "PBEsol": 27.0, "LDA": 25.6, "HSE06": 25.3}, {"member": "HfO2", "r²SCAN+rVV10": 23.5, "r²SCAN": 24.3, "PBEsol": 25.0, "LDA": 23.8, "HSE06": 23.4}, {"member": "ZrO2", "r²SCAN+rVV10": 27.9, "r²SCAN": 28.8, "PBEsol": 29.5, "LDA": 27.8, "HSE06": 27.7}], "agreement": {"margin": 0.3, "all methods": {"on_each_member's_sign": {"agree": 3, "disagree": 0}, "on_each_pair's_order": {"agree": 3, "disagree": 0}}, "r²SCAN against r²SCAN+rVV10": {"on_each_member's_sign": {"agree": 3, "disagree": 0}, "on_each_pair's_order": {"agree": 3, "disagree": 0}, "mean_difference": 0.833, "mean_absolute_difference_as_percent_of_the_mean_size": 3.3, "mean_absolute_difference_in_changes_between_members_as_percent_of_their_mean_size": 2.3}, "PBEsol against r²SCAN+rVV10": {"on_each_member's_sign": {"agree": 3, "disagree": 0}, "on_each_pair's_order": {"agree": 3, "disagree": 0}, "mean_difference": 1.53, "mean_absolute_difference_as_percent_of_the_mean_size": 6.0, "mean_absolute_difference_in_changes_between_members_as_percent_of_their_mean_size": 2.3}, "LDA against r²SCAN+rVV10": {"on_each_member's_sign": {"agree": 3, "disagree": 0}, "on_each_pair's_order": {"agree": 3, "disagree": 0}, "mean_difference": 0.1, "mean_absolute_difference_as_percent_of_the_mean_size": 0.7, "mean_absolute_difference_in_changes_between_members_as_percent_of_their_mean_size": 9.1}, "HSE06 against r²SCAN+rVV10": {"on_each_member's_sign": {"agree": 3, "disagree": 0}, "on_each_pair's_order": {"agree": 3, "disagree": 0}, "mean_difference": -0.167, "mean_absolute_difference_as_percent_of_the_mean_size": 0.7, "mean_absolute_difference_in_changes_between_members_as_percent_of_their_mean_size": 2.3}}}, {"quantity": "the polar phase's e33, in C/m²", "methods_and_checks": ["DFT, for one domain at 0 K, from structures that the learned potential PET-MAD proposed. Each functional has its own relaxations. Signs are for an axis along the polarisation, as counted from the fluorite structure. This quantity wasn't checked against measurements in HfO2 or ZrO2."], "members": [{"member": "Hf0.5Zr0.5O2", "r²SCAN+rVV10": -1.66, "r²SCAN": -1.47, "PBEsol": -1.53, "LDA": -1.71, "HSE06": -1.44}, {"member": "HfO2", "r²SCAN+rVV10": -1.57, "r²SCAN": -1.42, "PBEsol": -1.47, "LDA": -1.6, "HSE06": -1.43}, {"member": "ZrO2", "r²SCAN+rVV10": -1.84, "r²SCAN": -1.59, "PBEsol": -1.67, "LDA": -1.9, "HSE06": -1.49}], "agreement": {"margin": 0.015, "all methods": {"on_each_member's_sign": {"agree": 3, "disagree": 0}, "on_each_pair's_order": {"agree": 2, "disagree": 0, "too_close_to_tell": 1}}, "r²SCAN against r²SCAN+rVV10": {"on_each_member's_sign": {"agree": 3, "disagree": 0}, "on_each_pair's_order": {"agree": 3, "disagree": 0}, "mean_difference": 0.197, "mean_absolute_difference_as_percent_of_the_mean_size": 11.6, "mean_absolute_difference_in_changes_between_members_as_percent_of_their_mean_size": 37.0}, "PBEsol against r²SCAN+rVV10": {"on_each_member's_sign": {"agree": 3, "disagree": 0}, "on_each_pair's_order": {"agree": 3, "disagree": 0}, "mean_difference": 0.133, "mean_absolute_difference_as_percent_of_the_mean_size": 7.9, "mean_absolute_difference_in_changes_between_members_as_percent_of_their_mean_size": 25.9}, "LDA against r²SCAN+rVV10": {"on_each_member's_sign": {"agree": 3, "disagree": 0}, "on_each_pair's_order": {"agree": 3, "disagree": 0}, "mean_difference": -0.0467, "mean_absolute_difference_as_percent_of_the_mean_size": 2.8, "mean_absolute_difference_in_changes_between_members_as_percent_of_their_mean_size": 11.1}, "HSE06 against r²SCAN+rVV10": {"on_each_member's_sign": {"agree": 3, "disagree": 0}, "on_each_pair's_order": {"agree": 2, "disagree": 0, "too_close_to_tell": 1}, "mean_difference": 0.237, "mean_absolute_difference_as_percent_of_the_mean_size": 14.0, "mean_absolute_difference_in_changes_between_members_as_percent_of_their_mean_size": 77.8}}}, {"quantity": "the polar phase's d33 with its plane clamped, in pm/V", "methods_and_checks": ["DFT, for one domain at 0 K, from structures that the learned potential PET-MAD proposed. Each functional has its own relaxations. Signs are for an axis along the polarisation, as counted from the fluorite structure. This quantity wasn't checked against measurements in HfO2 or ZrO2."], "members": [{"member": "Hf0.5Zr0.5O2", "r²SCAN+rVV10": -4.44, "r²SCAN": -3.89, "PBEsol": -4.2, "LDA": -4.51, "HSE06": -3.65}, {"member": "HfO2", "r²SCAN+rVV10": -4.07, "r²SCAN": -3.66, "PBEsol": -3.93, "LDA": -4.12, "HSE06": -3.59}, {"member": "ZrO2", "r²SCAN+rVV10": -5.04, "r²SCAN": -4.3, "PBEsol": -4.67, "LDA": -5.08, "HSE06": -3.84}], "agreement": {"margin": 0.05, "all methods": {"on_each_member's_sign": {"agree": 3, "disagree": 0}, "on_each_pair's_order": {"agree": 3, "disagree": 0}}, "r²SCAN against r²SCAN+rVV10": {"on_each_member's_sign": {"agree": 3, "disagree": 0}, "on_each_pair's_order": {"agree": 3, "disagree": 0}, "mean_difference": 0.567, "mean_absolute_difference_as_percent_of_the_mean_size": 12.5, "mean_absolute_difference_in_changes_between_members_as_percent_of_their_mean_size": 34.0}, "PBEsol against r²SCAN+rVV10": {"on_each_member's_sign": {"agree": 3, "disagree": 0}, "on_each_pair's_order": {"agree": 3, "disagree": 0}, "mean_difference": 0.25, "mean_absolute_difference_as_percent_of_the_mean_size": 5.5, "mean_absolute_difference_in_changes_between_members_as_percent_of_their_mean_size": 23.7}, "LDA against r²SCAN+rVV10": {"on_each_member's_sign": {"agree": 3, "disagree": 0}, "on_each_pair's_order": {"agree": 3, "disagree": 0}, "mean_difference": -0.0533, "mean_absolute_difference_as_percent_of_the_mean_size": 1.2, "mean_absolute_difference_in_changes_between_members_as_percent_of_their_mean_size": 3.1}, "HSE06 against r²SCAN+rVV10": {"on_each_member's_sign": {"agree": 3, "disagree": 0}, "on_each_pair's_order": {"agree": 3, "disagree": 0}, "mean_difference": 0.823, "mean_absolute_difference_as_percent_of_the_mean_size": 18.2, "mean_absolute_difference_in_changes_between_members_as_percent_of_their_mean_size": 74.2}}}, {"quantity": "the tetragonal phase's mean static permittivity", "methods_and_checks": ["DFT, for one domain at 0 K, from structures that the learned potential PET-MAD proposed. Each functional has its own relaxations. Against measurements, the static permittivity of stress-free cells in r²SCAN+rVV10 had errors of −31 to +145% (8 values) in HfO2 and its alloys and −11 to +27% (6 values) in ZrO2 and its alloys."], "members": [{"member": "Hf0.5Zr0.5O2", "note": "In r²SCAN the tetragonal cell has distorted with the cell's own period, and only 61% of the Hf and Zr that could have eight bonds keep them. That can halve its permittivity. The other methods are in a less distorted form.", "r²SCAN+rVV10": 57.0, "r²SCAN": 44.4, "PBEsol": 57.2, "LDA": 41.2, "HSE06": 64.2}, {"member": "HfO2", "note": "In every method the tetragonal cell has distorted with the cell's own period, and only 21 to 25% of the Hf and Zr that could have eight bonds keep them. That can halve its permittivity.", "r²SCAN+rVV10": 26.3, "r²SCAN": 27.4, "PBEsol": 28.5, "LDA": 26.8, "HSE06": 26.9}, {"member": "ZrO2", "r²SCAN+rVV10": 46.2, "r²SCAN": 54.7, "PBEsol": 47.7, "LDA": 37.5, "HSE06": 51.1}], "agreement": {"margin": 0.4, "all methods": {"on_each_member's_sign": {"agree": 3, "disagree": 0}, "on_each_pair's_order": {"agree": 2, "disagree": 1}}, "r²SCAN against r²SCAN+rVV10": {"on_each_member's_sign": {"agree": 3, "disagree": 0}, "on_each_pair's_order": {"agree": 2, "disagree": 1}, "mean_difference": -1.0, "mean_absolute_difference_as_percent_of_the_mean_size": 17.1, "mean_absolute_difference_in_changes_between_members_as_percent_of_their_mean_size": 68.7}, "PBEsol against r²SCAN+rVV10": {"on_each_member's_sign": {"agree": 3, "disagree": 0}, "on_each_pair's_order": {"agree": 3, "disagree": 0}, "mean_difference": 1.3, "mean_absolute_difference_as_percent_of_the_mean_size": 3.0, "mean_absolute_difference_in_changes_between_members_as_percent_of_their_mean_size": 6.5}, "LDA against r²SCAN+rVV10": {"on_each_member's_sign": {"agree": 3, "disagree": 0}, "on_each_pair's_order": {"agree": 3, "disagree": 0}, "mean_difference": -8.0, "mean_absolute_difference_as_percent_of_the_mean_size": 19.3, "mean_absolute_difference_in_changes_between_members_as_percent_of_their_mean_size": 53.1}, "HSE06 against r²SCAN+rVV10": {"on_each_member's_sign": {"agree": 3, "disagree": 0}, "on_each_pair's_order": {"agree": 3, "disagree": 0}, "mean_difference": 4.23, "mean_absolute_difference_as_percent_of_the_mean_size": 9.8, "mean_absolute_difference_in_changes_between_members_as_percent_of_their_mean_size": 21.5}}}, {"quantity": "the monoclinic phase's mean static permittivity", "methods_and_checks": ["DFT, for one domain at 0 K, from structures that the learned potential PET-MAD proposed. Each functional has its own relaxations. Against measurements, the static permittivity of stress-free cells in r²SCAN+rVV10 had errors of −31 to +145% (8 values) in HfO2 and its alloys and −11 to +27% (6 values) in ZrO2 and its alloys."], "members": [{"member": "Hf0.5Zr0.5O2", "r²SCAN+rVV10": 20.3, "r²SCAN": 20.7, "PBEsol": 21.2, "LDA": 20.1, "HSE06": 19.8}, {"member": "HfO2", "r²SCAN+rVV10": 19.1, "r²SCAN": 19.6, "PBEsol": 20.1, "LDA": 19.2, "HSE06": 18.7}, {"member": "ZrO2", "r²SCAN+rVV10": 21.5, "r²SCAN": 21.8, "PBEsol": 22.3, "LDA": 21.0, "HSE06": 20.8}], "agreement": {"margin": 0.2, "all methods": {"on_each_member's_sign": {"agree": 3, "disagree": 0}, "on_each_pair's_order": {"agree": 3, "disagree": 0}}, "r²SCAN against r²SCAN+rVV10": {"on_each_member's_sign": {"agree": 3, "disagree": 0}, "on_each_pair's_order": {"agree": 3, "disagree": 0}, "mean_difference": 0.4, "mean_absolute_difference_as_percent_of_the_mean_size": 2.0, "mean_absolute_difference_in_changes_between_members_as_percent_of_their_mean_size": 8.3}, "PBEsol against r²SCAN+rVV10": {"on_each_member's_sign": {"agree": 3, "disagree": 0}, "on_each_pair's_order": {"agree": 3, "disagree": 0}, "mean_difference": 0.9, "mean_absolute_difference_as_percent_of_the_mean_size": 4.4, "mean_absolute_difference_in_changes_between_members_as_percent_of_their_mean_size": 8.3}, "LDA against r²SCAN+rVV10": {"on_each_member's_sign": {"agree": 3, "disagree": 0}, "on_each_pair's_order": {"agree": 3, "disagree": 0}, "mean_difference": -0.2, "mean_absolute_difference_as_percent_of_the_mean_size": 1.3, "mean_absolute_difference_in_changes_between_members_as_percent_of_their_mean_size": 25.0}, "HSE06 against r²SCAN+rVV10": {"on_each_member's_sign": {"agree": 3, "disagree": 0}, "on_each_pair's_order": {"agree": 3, "disagree": 0}, "mean_difference": -0.533, "mean_absolute_difference_as_percent_of_the_mean_size": 2.6, "mean_absolute_difference_in_changes_between_members_as_percent_of_their_mean_size": 12.5}}}]}